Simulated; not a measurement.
{"material": "amorphous SiO₂/largely crystalline HfO₂ with an oxide layer of 75% Li and 25% Y", "family": "dipole layers between amorphous silica and largely crystalline hafnia", "design": {"dopant": "Y", "codopant": "Li", "share": 75}, "added_cations_1e14_per_cm2": {"Li": 5.44, "Y": 1.81}, "method": "Learned potentials made this structure. NEP89 quenched the two films, and PET-MAD relaxed them, and then, with every mass set to 25 u, melted the middle of the stack at 5000 K, held it at 3200 K for 4.5 ps, cooled it to 1400 K in 9 ps and then to 100 K, and relaxed it. r²SCAN at 500 eV (PAW, Γ point, dipole correction) then relaxed it for up to 12 steps, towards 0.12 eV/Å. Atoms tagged 0 stayed where the potentials put them, and those tagged 2 moved as one body. The undoped stacks' and crystalline oxides' values were calculated beforehand in the DFT code, with the same PAW files. A threshold shift is the vacuum step of a blank, which is the same stack with a layer of HfO₂, less this stack's.", "check_against_measurements": "This method missed its check: for six elements, differences between mean shifts were 0.32 V off, where 0.25 was allowed and predicting no change gives 0.44. That supports a large change's direction, and not its size. The other quantities are unchecked. No measured shift was compared for Li. Measured with Y alone, in other stacks: −0.14 V for 0.1 nm of its oxide, and −0.22 V for 0.7 nm (Zheng et al., IEEE Transactions on Electron Devices, 2022).", "limits": "There is no silicon channel, gate metal or fixed charge, and the layer was put at the interface by hand. The potentials have no explicit long-range electrostatics. PET-MAD's energies favour large dipoles more than r²SCAN's do, so it probably exaggerates differences between layers. The slab's free faces can set its gap. The melt's height is fixed by an assumed volume for each oxide, which the added thickness mostly repeats.", "note": "This is one small glass. Its step scatters from glass to glass by 0.6 to 1.2 V, depending on the layer, so only the mean of many is a prediction. A state's shares are as the DFT code divides it among the atoms, and another division would give other shares.", "zero_of_the_shifts": "The blank only adds HfO₂ to HfO₂, which should shift nothing, yet its vacuum step lies 0.26 ± 0.05 V from that of the stack with no layer, for an unknown cause. So the zero of these shifts is unsure by about that much, and those from the blank were mostly more negative than the measured ones.", "threshold_shift_of_all_cells_V": {"mean": -0.751, "standard_error": 0.082, "cells": 127, "mean_from_the_stack_with_no_layer": -0.49}, "r2SCAN": {"vacuum_step_hafnia_less_silica_eV": -0.523, "slab_gap_eV": 4.042, "highest_filled_state_shares": {"O": 0.95, "Si": 0.0, "Hf": 0.05, "Li": 0.0, "Y": 0.0}, "lowest_empty_state_shares": {"O": 0.5, "Si": 0.02, "Hf": 0.42, "Li": 0.03, "Y": 0.02}, "threshold_shift_V": -0.393, "largest_force_left_eV_per_angstrom": 0.102, "dopants": {"Li": {"effective_coordination_number": 3.38, "oxygen_bond_angstrom": 1.982, "share_of_its_oxygens_on_Si": 0.41, "share_of_its_oxygens_on_Hf": 0.82}, "Y": {"effective_coordination_number": 4.65, "oxygen_bond_angstrom": 2.246, "share_of_its_oxygens_on_Si": 0.91, "share_of_its_oxygens_on_Hf": 0.45}}, "Si_O_Si_bridges": 41, "oxygens_on_one_Si": 14, "O_O_bonds": 0}, "structure_from_the_learned_potentials": {"cell_angstrom": [10.5, 10.5, 28.0], "elements": "O O O O O O O O O O Si O O Si O Si O Si Si Si O O Si O Si Si O O O O O O O O O Si Si Si Si O O O O Si Si Si Si O O O O O O Si O Si Si Si O Si Si O O O Si O O O O O O O O O Hf O O Hf O O O O Hf Hf O Hf Hf O O O O O O O Hf Hf Hf O O O Hf O O O O Hf O O O O O Hf Hf O O O O Hf O O O Hf Hf O O Hf Hf O O O Hf O Hf O O Hf Hf O Hf O Hf O O O O Li Li Li Y O O O O Li Li O Y Li", "tags": "11111101011001100110110011000111111010000000110010101101010001010100000021221212222211112112111112211221111222121222221121212211222221111121221111111111111111", "positions_angstrom": [[6.327, 4.294, 14.349], [6.93, 5.903, 12.36], [9.28, 10.026, 10.756], [1.21, 0.61, 10.198], [1.301, 1.645, 13.81], [5.308, 6.748, 14.139], [4.453, 9.65, 6.797], [0.386, 2.701, 11.527], [8.537, 1.467, 6.349], [8.215, 6.974, 10.373], [5.724, 5.413, 13.343], [7.376, 3.233, 5.036], [0.946, 4.693, 7.038], [4.164, 3.09, 12.398], [4.804, 10.463, 13.015], [6.876, 3.673, 8.959], [5.668, 2.308, 6.561], [5.826, 0.695, 12.054], [1.537, 2.226, 10.453], [7.638, 4.477, 6.077], [7.781, 4.444, 10.084], [6.974, 2.104, 9.452], [7.037, 1.801, 5.821], [3.736, 7.984, 8.856], [0.401, 2.808, 13.208], [10.377, 10.305, 9.584], [4.227, 7.091, 6.45], [0.634, 2.072, 6.629], [2.06, 8.692, 6.931], [7.471, 0.64, 12.403], [2.946, 7.421, 12.658], [3.427, 5.81, 10.125], [7.331, 8.594, 12.138], [2.932, 2.712, 11.31], [2.143, 6.838, 15.215], [10.15, 5.696, 7.061], [10.492, 8.461, 13.855], [1.544, 3.213, 7.367], [5.978, 0.838, 9.208], [6.539, 0.26, 5.444], [0.088, 8.867, 8.763], [5.784, 6.479, 8.426], [7.687, 3.846, 7.575], [4.573, 2.698, 7.687], [6.994, 7.189, 11.373], [4.566, 6.782, 9.563], [0.469, 8.68, 7.181], [9.09, 5.178, 5.936], [5.487, 7.391, 10.807], [5.279, 3.87, 8.601], [5.07, 9.341, 16.993], [10.352, 9.984, 6.405], [3.839, 8.75, 14.829], [8.402, 9.811, 12.093], [9.738, 0.863, 8.536], [2.63, 7.928, 14.14], [5.798, 6.813, 6.819], [9.025, 5.59, 10.056], [4.536, 1.378, 8.642], [9.944, 0.983, 6.935], [3.575, 8.362, 7.267], [10.318, 5.387, 10.948], [6.461, 5.6, 5.99], [3.953, 2.68, 13.954], [6.073, 9.755, 6.66], [5.523, 2.303, 11.906], [9.519, 5.755, 8.554], [6.605, 8.215, 6.508], [3.15, 3.108, 7.026], [6.627, 10.364, 8.076], [1.504, 2.949, 8.954], [10.481, 7.232, 6.664], [4.612, 1.292, 21.147], [9.93, 0.318, 19.279], [1.11, 8.013, 22.537], [1.107, 9.267, 20.953], [9.464, 9.553, 13.282], [6.359, 5.429, 21.436], [4.597, 5.35, 16.41], [1.112, 6.542, 21.149], [6.358, 4.054, 22.906], [8.106, 9.269, 20.954], [9.86, 5.43, 21.436], [4.612, 2.762, 22.538], [2.577, 8.236, 18.367], [1.062, 4.535, 18.671], [5.124, 3.2, 15.8], [9.724, 5.019, 19.245], [8.109, 6.545, 21.146], [9.341, 2.73, 13.729], [0.934, 5.333, 16.873], [1.113, 4.016, 20.957], [6.467, 5.172, 19.32], [6.235, 10.178, 19.315], [0.364, 5.702, 14.954], [1.062, 9.444, 18.725], [3.004, 1.505, 17.85], [2.862, 1.614, 22.964], [2.859, 4.055, 22.915], [9.251, 2.835, 17.202], [7.991, 3.982, 18.667], [9.855, 1.616, 22.964], [2.862, 6.866, 22.964], [4.37, 3.137, 17.798], [3.974, 1.362, 16.109], [5.077, 7.454, 16.104], [1.462, 0.256, 17.238], [6.359, 9.306, 22.912], [8.11, 1.297, 21.138], [4.61, 6.544, 21.145], [3.085, 0.106, 19.288], [9.857, 0.179, 21.437], [4.682, 5.063, 18.44], [6.358, 6.863, 22.963], [9.86, 6.865, 22.962], [4.616, 9.268, 20.952], [4.607, 4.017, 20.955], [2.859, 0.18, 21.436], [7.069, 7.367, 16.32], [6.655, 1.956, 15.561], [1.109, 1.292, 21.153], [4.493, 8.946, 18.829], [4.611, 8.013, 22.536], [1.012, 4.34, 13.569], [2.86, 9.306, 22.905], [8.11, 2.763, 22.533], [7.956, 0.484, 18.811], [2.823, 5.349, 19.226], [8.11, 4.021, 20.951], [6.364, 1.612, 22.961], [8.109, 8.014, 22.538], [9.858, 4.057, 22.908], [6.362, 0.177, 21.436], [9.028, 5.09, 15.256], [1.515, 2.706, 18.256], [8.71, 8.363, 16.792], [8.294, 3.188, 15.534], [0.252, 7.01, 13.193], [1.11, 2.765, 22.541], [4.941, 7.105, 18.193], [2.861, 5.427, 21.441], [9.855, 9.307, 22.909], [7.199, 2.232, 18.864], [6.992, 4.205, 16.875], [4.485, 4.702, 12.462], [4.751, 8.371, 12.82], [7.276, 5.648, 15.648], [6.085, 0.264, 16.25], [1.833, 5.803, 11.651], [8.064, 10.188, 16.966], [9.944, 7.949, 15.308], [5.761, 0.028, 10.572], [10.083, 8.218, 18.162], [8.167, 2.545, 12.161], [0.099, 1.594, 17.679], [1.468, 9.159, 14.028], [3.052, 0.529, 14.344], [2.069, 6.886, 17.134]]}, "structure_after_r2SCAN": {"cell_angstrom": [10.5, 10.5, 28.0], "elements": "O O O O O O O O O O Si O O Si O Si O Si Si Si O O Si O Si Si O O O O O O O O O Si Si Si Si O O O O Si Si Si Si O O O O O O Si O Si Si Si O Si Si O O O Si O O O O O O O O O Hf O O Hf O O O O Hf Hf O Hf Hf O O O O O O O Hf Hf Hf O O O Hf O O O O Hf O O O O O Hf Hf O O O O Hf O O O Hf Hf O O Hf Hf O O O Hf O Hf O O Hf Hf O Hf O Hf O O O O Li Li Li Y O O O O Li Li O Y Li", "tags": "11111101011001100110110011000111111010000000110010101101010001010100000021221212222211112112111112211221111222121222221121212211222221111121221111111111111111", "positions_angstrom": [[6.186, 4.11, 14.185], [6.86, 5.794, 12.297], [9.22, 9.999, 10.726], [1.206, 0.535, 10.152], [1.162, 1.492, 13.676], [5.147, 6.582, 13.999], [4.453, 9.65, 6.797], [0.278, 2.597, 11.416], [8.537, 1.467, 6.349], [8.197, 6.927, 10.376], [5.616, 5.267, 13.218], [7.376, 3.233, 5.036], [0.946, 4.693, 7.038], [4.075, 2.973, 12.321], [4.716, 10.343, 12.928], [6.876, 3.673, 8.959], [5.668, 2.308, 6.561], [5.76, 0.599, 12.017], [1.476, 2.156, 10.402], [7.638, 4.477, 6.077], [7.778, 4.416, 10.084], [6.972, 2.102, 9.458], [7.037, 1.801, 5.821], [3.736, 7.984, 8.856], [0.272, 2.669, 13.092], [10.341, 10.282, 9.58], [4.227, 7.091, 6.45], [0.634, 2.072, 6.629], [2.06, 8.692, 6.931], [7.393, 0.566, 12.372], [2.83, 7.319, 12.499], [3.404, 5.736, 10.009], [7.274, 8.519, 12.116], [2.851, 2.612, 11.252], [2.01, 6.639, 15.035], [10.15, 5.696, 7.061], [10.372, 8.317, 13.743], [1.544, 3.213, 7.367], [5.978, 0.838, 9.208], [6.539, 0.26, 5.444], [0.088, 8.867, 8.763], [5.784, 6.479, 8.426], [7.687, 3.846, 7.575], [4.573, 2.698, 7.687], [6.95, 7.112, 11.356], [4.537, 6.748, 9.532], [0.469, 8.68, 7.181], [9.09, 5.178, 5.936], [5.438, 7.325, 10.8], [5.279, 3.87, 8.601], [4.873, 9.106, 16.835], [10.352, 9.984, 6.405], [3.712, 8.584, 14.67], [8.332, 9.752, 12.057], [9.738, 0.863, 8.536], [2.501, 7.763, 14.001], [5.798, 6.813, 6.819], [9.017, 5.553, 10.05], [4.536, 1.378, 8.642], [9.944, 0.983, 6.935], [3.575, 8.362, 7.267], [10.306, 5.269, 10.905], [6.461, 5.6, 5.99], [3.805, 2.558, 13.852], [6.073, 9.755, 6.66], [5.44, 2.2, 11.846], [9.519, 5.755, 8.554], [6.605, 8.215, 6.508], [3.15, 3.108, 7.026], [6.627, 10.364, 8.076], [1.504, 2.949, 8.954], [10.481, 7.232, 6.664], [4.321, 1.013, 20.941], [9.668, 0.075, 19.078], [0.819, 7.734, 22.331], [0.816, 8.988, 20.747], [9.382, 9.477, 13.244], [6.068, 5.15, 21.23], [4.395, 5.107, 16.245], [0.821, 6.262, 20.943], [6.067, 3.775, 22.7], [7.815, 8.99, 20.748], [9.568, 5.151, 21.23], [4.321, 2.482, 22.332], [2.308, 8.015, 18.155], [0.77, 4.289, 18.455], [4.962, 2.996, 15.664], [9.441, 4.782, 19.055], [7.818, 6.265, 20.94], [9.204, 2.584, 13.558], [0.692, 5.167, 16.692], [0.822, 3.737, 20.751], [6.187, 4.906, 19.118], [5.953, 9.942, 19.13], [0.16, 5.553, 14.788], [0.813, 9.229, 18.519], [2.77, 1.274, 17.645], [2.57, 1.335, 22.758], [2.568, 3.776, 22.709], [9.08, 2.673, 17.017], [7.731, 3.739, 18.483], [9.564, 1.336, 22.758], [2.57, 6.586, 22.758], [4.141, 2.907, 17.633], [3.812, 1.131, 15.947], [4.884, 7.226, 15.967], [1.228, 0.029, 17.018], [6.068, 9.026, 22.706], [7.819, 1.018, 20.932], [4.319, 6.265, 20.939], [2.798, -0.125, 19.092], [9.566, -0.1, 21.231], [4.386, 4.827, 18.283], [6.067, 6.584, 22.757], [9.568, 6.586, 22.756], [4.325, 8.989, 20.746], [4.316, 3.738, 20.749], [2.568, -0.1, 21.23], [6.867, 7.112, 16.2], [6.486, 1.749, 15.351], [0.818, 1.013, 20.947], [4.224, 8.718, 18.637], [4.32, 7.734, 22.33], [0.884, 4.18, 13.467], [2.569, 9.027, 22.699], [7.819, 2.484, 22.327], [7.69, 0.209, 18.627], [2.516, 5.099, 19.03], [7.819, 3.742, 20.745], [6.073, 1.333, 22.755], [7.818, 7.735, 22.332], [9.567, 3.778, 22.702], [6.071, -0.102, 21.23], [8.841, 4.912, 15.063], [1.291, 2.493, 17.991], [8.498, 8.128, 16.61], [8.118, 2.989, 15.351], [0.119, 6.896, 13.028], [0.819, 2.486, 22.335], [4.65, 6.867, 18.034], [2.57, 5.148, 21.235], [9.564, 9.027, 22.703], [6.975, 1.962, 18.603], [6.794, 3.974, 16.673], [4.371, 4.586, 12.327], [4.617, 8.244, 12.679], [7.102, 5.431, 15.497], [5.872, 0.043, 16.018], [1.834, 5.636, 11.564], [7.836, 9.936, 16.772], [9.799, 7.758, 15.167], [5.746, -0.038, 10.521], [9.827, 7.987, 18.002], [8.059, 2.525, 11.984], [-0.132, 1.358, 17.46], [1.348, 9.0, 13.923], [2.899, 0.35, 14.19], [1.874, 6.642, 16.962]]}, "run_times": ["melt and quench of 2 cells with the learned potential PET-MAD, 64 runs (158 atoms): 1,985 to 5,179 s each on 4 vCPUs (AMD EPYC, Intel Xeon).", "r²SCAN relaxation, 127 runs (158 atoms): 90 to 595 s each on 16 vCPUs (AMD EPYC, Intel Xeon).", "HSE06 single point, 4 runs (158 atoms): 403 to 1,016 s each on 16 vCPUs (AMD EPYC, Intel Xeon)."]}